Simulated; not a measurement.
{"material": "amorphous SiO₂/largely crystalline HfO₂ with an oxide layer of 50% W and 50% Zr, at 10.9×10¹⁴ cations/cm²", "family": "thinner and thicker dipole layers between amorphous silica and largely crystalline hafnia", "design": {"dopant": "Zr", "codopant": "W", "share": 50, "cations": 12}, "added_cations_1e14_per_cm2": {"W": 5.44, "Zr": 5.44}, "method": "Learned potentials made this structure. NEP89 quenched the two films, and PET-MAD relaxed them, and then, with every mass set to 25 u, melted the middle of the stack at 5000 K, held it at 3200 K for 4.5 ps, cooled it to 1400 K in 9 ps and then to 100 K, and relaxed it. r²SCAN at 500 eV (PAW, Γ point, dipole correction) then relaxed it for up to 12 steps, towards 0.12 eV/Å. Atoms tagged 0 stayed where the potentials put them, and those tagged 2 moved as one body. The undoped stacks' and crystalline oxides' values were calculated beforehand in the DFT code, with the same PAW files. A threshold shift is the vacuum step of a blank, which is the same stack with a layer of HfO₂, less this stack's. The blank's layer has as many cations as this one. What HSE06 adds to the blank is taken from a blank with eight. No cell was tested for whether bonds still join the silica to the hafnia.", "check_against_measurements": "At this dose the method failed its check. With La, Al and Y, mean shifts from the blank were 0.37 V off, where predicting no shift gives 0.29, though the three came out in the measured order. From the stack with no layer, which wasn't the check's zero, they were 0.20 V off. The measured values were interpolated or scaled from other doses, and the other elements and quantities are unchecked at this one. No measured shift was compared for W. No measured shift was compared for Zr.", "limits": "There is no silicon channel, gate metal or fixed charge, and the layer was put at the interface by hand. The potentials have no explicit long-range electrostatics. PET-MAD's energies favour large dipoles more than r²SCAN's do, so it probably exaggerates differences between layers. The slab's free faces can set its gap. The melt's height is fixed by an assumed volume for each oxide, which the added thickness mostly repeats.", "note": "This is one small glass. Its step scatters from glass to glass by 0.6 to 1.2 V, depending on the layer, so only the mean of many is a prediction. A state's shares are as the DFT code divides it among the atoms, and another division would give other shares.", "zero_of_the_shifts": "The blank only adds HfO₂ to HfO₂, which should shift nothing, yet its vacuum step lies 0.41 ± 0.05 V from that of the stack with no layer, for an unknown cause. So the zero of these shifts is unsure by about that much, and those from the blank were mostly more negative than the measured ones. This layer's mean shift is negative from the blank and positive from the stack with no layer, so the calculation doesn't show which way it moves a threshold.", "threshold_shift_of_all_cells_V": {"mean": -0.16, "standard_error": 0.068, "cells": 128, "mean_from_the_stack_with_no_layer": 0.25}, "r2SCAN": {"vacuum_step_hafnia_less_silica_eV": -0.626, "slab_gap_eV": 2.165, "highest_filled_state_shares": {"O": 0.96, "Si": 0.0, "Hf": 0.04, "W": 0.0, "Zr": 0.0}, "lowest_empty_state_shares": {"O": 0.39, "Si": 0.01, "Hf": 0.02, "W": 0.53, "Zr": 0.06}, "threshold_shift_V": -1.419, "largest_force_left_eV_per_angstrom": 0.106, "dopants": {"W": {"effective_coordination_number": 4.28, "oxygen_bond_angstrom": 1.813, "share_of_its_oxygens_on_Si": 0.15, "share_of_its_oxygens_on_Hf": 0.44}, "Zr": {"effective_coordination_number": 5.12, "oxygen_bond_angstrom": 2.067, "share_of_its_oxygens_on_Si": 0.43, "share_of_its_oxygens_on_Hf": 0.21}}, "Si_O_Si_bridges": 40, "oxygens_on_one_Si": 16, "O_O_bonds": 0}, "structure_from_the_learned_potentials": {"cell_angstrom": [10.5, 10.5, 32.0], "elements": "O O O O Si O O Si O O O Si O O Si O O Si O O O O O O O O O O Si O Si O Si O O Si O Si O O O O Si O Si O O Si O O Si Si Si O O Si O O O O O Si Si O Si Si O Si Si Si O O O O O O O O O O Hf Hf Hf Hf Hf O Hf O O Hf Hf O O O O O O O O Hf O O O Hf Hf O Hf O O Hf Hf O Hf O O Hf O O O O O O Hf O O Hf Hf Hf O O Hf Hf Hf O Hf O O O O O O O O O O O W Zr O O O O O O O Zr O O W O O W O O O O W O O Zr O Zr O O O O O O W O O W O O Zr Zr", "tags": "010000101011000010001100101101100111011101101010101010001111111000110110212121212221211122121222221122121221111222212111122112112111222211111221111111111111111111111111111111111111111111", "positions_angstrom": [[1.927, 1.31, 7.788], [0.979, 10.357, 16.944], [3.949, 4.829, 6.017], [0.362, 1.265, 5.667], [1.901, 1.433, 6.155], [4.692, 8.739, 5.533], [7.107, 5.951, 15.16], [2.369, 4.428, 6.147], [3.522, 1.036, 16.458], [0.579, 6.617, 7.591], [0.875, 6.652, 11.966], [4.837, 5.724, 11.513], [9.398, 4.539, 7.368], [5.057, 4.369, 8.218], [8.849, 8.543, 6.213], [2.846, 0.21, 5.641], [1.997, 8.744, 11.199], [0.757, 1.27, 8.905], [10.086, 7.746, 5.492], [2.122, 8.178, 6.012], [1.812, 8.405, 15.478], [9.168, 6.012, 13.411], [7.41, 8.107, 5.58], [7.438, 3.297, 8.593], [6.099, 2.6, 10.524], [5.612, 6.641, 6.827], [5.076, 8.069, 9.845], [0.311, 5.037, 9.709], [5.364, 5.053, 6.787], [0.009, 4.167, 12.113], [3.241, 3.283, 12.455], [6.166, 9.104, 7.651], [8.04, 3.655, 7.116], [2.361, 3.694, 11.157], [7.631, 7.556, 10.1], [8.7, 8.533, 9.342], [9.86, 1.13, 8.1], [0.552, 9.394, 10.865], [4.193, 2.009, 12.299], [0.472, 2.515, 9.902], [2.357, 2.89, 5.594], [8.23, 10.081, 9.531], [8.012, 5.132, 14.128], [6.804, 4.389, 6.306], [0.794, 3.853, 10.724], [1.598, 4.3, 7.603], [6.579, 9.399, 11.665], [5.981, 8.136, 6.343], [10.171, 9.958, 12.137], [1.528, 5.65, 5.392], [3.243, 8.037, 14.845], [9.491, 1.085, 6.513], [6.08, 3.819, 9.404], [8.904, 10.156, 6.061], [3.611, 9.394, 7.839], [0.962, 7.053, 6.074], [4.46, 4.493, 12.552], [10.13, 8.345, 10.058], [5.79, 6.918, 12.076], [1.024, 0.057, 9.88], [5.825, 5.086, 10.395], [0.482, 9.01, 16.155], [6.302, 7.981, 10.948], [8.875, 8.168, 7.787], [4.966, 9.235, 8.73], [0.256, 5.11, 8.106], [3.389, 6.361, 11.12], [0.176, 5.576, 12.957], [3.306, 9.262, 6.239], [2.337, 7.34, 11.892], [5.248, 0.132, 9.495], [8.444, 2.309, 6.293], [2.548, 6.599, 26.546], [1.608, 4.972, 16.704], [2.544, 1.35, 26.549], [8.794, 2.168, 21.952], [6.046, 9.039, 26.604], [9.823, 5.953, 19.16], [4.293, 1.389, 24.594], [6.043, 10.226, 22.95], [9.547, 5.228, 25.074], [4.296, 2.642, 26.178], [0.798, 7.891, 26.176], [8.131, 4.469, 18.836], [7.795, 7.892, 26.176], [6.151, 2.424, 22.22], [0.752, 8.453, 22.751], [9.581, 10.05, 22.954], [7.796, 1.392, 24.594], [0.797, 2.641, 26.177], [9.405, 6.189, 21.354], [2.547, 9.04, 26.608], [7.217, 10.344, 20.544], [0.798, 4.113, 24.788], [0.792, 1.39, 24.592], [2.547, 3.791, 26.606], [9.545, 6.596, 26.546], [7.794, 6.641, 24.591], [0.8, 6.495, 21.65], [2.365, 0.104, 21.142], [6.045, 6.598, 26.546], [9.547, 3.787, 26.599], [9.326, 4.91, 22.911], [2.549, 10.478, 25.079], [7.87, 9.161, 22.263], [6.046, 1.349, 26.549], [6.046, 5.228, 25.075], [8.097, 2.538, 19.38], [2.559, 2.944, 18.387], [4.597, 8.518, 22.686], [0.918, 4.654, 18.437], [7.796, 9.365, 24.788], [6.046, 10.478, 25.078], [9.547, 9.036, 26.6], [6.047, 3.79, 26.603], [7.647, 3.803, 22.597], [4.294, 6.639, 24.589], [5.251, 7.472, 17.759], [7.834, 4.864, 20.804], [2.744, 4.644, 22.926], [5.928, 4.775, 23.008], [4.296, 4.112, 24.789], [4.296, 7.89, 26.176], [4.193, 7.128, 20.484], [8.03, 9.241, 17.995], [7.797, 2.642, 26.177], [5.506, 0.821, 21.235], [2.702, 5.966, 21.46], [4.296, 9.363, 24.79], [2.426, 10.04, 23.037], [4.507, 3.49, 18.995], [4.355, 3.408, 22.672], [9.548, 10.478, 25.076], [0.8, 9.364, 24.79], [2.547, 5.227, 25.076], [7.796, 4.114, 24.787], [3.701, 1.763, 21.622], [0.793, 2.342, 16.587], [2.798, 7.568, 22.657], [9.27, 7.682, 22.618], [4.695, 4.246, 15.645], [9.547, 1.346, 26.549], [0.795, 6.639, 24.592], [4.224, 4.285, 20.757], [8.584, 7.912, 20.21], [7.106, 9.9, 14.66], [3.788, 7.007, 18.71], [6.864, 0.54, 10.517], [9.547, 3.979, 17.444], [9.72, 1.566, 14.489], [9.882, 9.363, 15.036], [5.641, 1.629, 14.588], [10.307, 7.992, 17.292], [9.573, 0.57, 19.411], [10.435, 3.554, 19.922], [7.46, 0.731, 18.695], [5.556, 1.715, 19.327], [6.065, 0.247, 17.089], [9.565, 2.624, 16.012], [1.18, 5.56, 14.186], [2.156, 5.783, 19.487], [5.637, 0.051, 15.392], [7.138, 4.264, 13.101], [3.061, 7.727, 13.286], [8.408, 1.602, 16.844], [8.824, 3.961, 15.003], [8.821, 7.718, 18.409], [6.36, 7.789, 22.354], [3.866, 6.682, 15.486], [2.773, 4.813, 15.168], [4.322, 9.286, 15.033], [8.968, 10.45, 13.611], [7.707, 6.452, 17.821], [4.033, 5.264, 17.987], [4.257, 9.704, 21.06], [2.508, 3.286, 13.868], [2.611, 8.132, 18.177], [1.032, 9.176, 20.972], [9.847, 1.944, 20.544], [6.283, 4.244, 18.081], [2.574, 0.411, 19.022], [2.161, 1.201, 17.496], [7.502, 1.247, 12.456], [0.912, 1.533, 21.268], [6.068, 2.665, 12.733], [5.642, 5.699, 16.512]]}, "structure_after_r2SCAN": {"cell_angstrom": [10.5, 10.5, 32.0], "elements": "O O O O Si O O Si O O O Si O O Si O O Si O O O O O O O O O O Si O Si O Si O O Si O Si O O O O Si O Si O O Si O O Si Si Si O O Si O O O O O Si Si O Si Si O Si Si Si O O O O O O O O O O Hf Hf Hf Hf Hf O Hf O O Hf Hf O O O O O O O O Hf O O O Hf Hf O Hf O O Hf Hf O Hf O O Hf O O O O O O Hf O O Hf Hf Hf O O Hf Hf Hf O Hf O O O O O O O O O O O W Zr O O O O O O O Zr O O W O O W O O O O W O O Zr O Zr O O O O O O W O O W O O Zr Zr", "tags": "010000101011000010001100101101100111011101101010101010001111111000110110212121212221211122121222221122121221111222212111122112112111222211111221111111111111111111111111111111111111111111", "positions_angstrom": [[1.927, 1.31, 7.788], [1.001, 10.307, 16.943], [3.949, 4.829, 6.017], [0.362, 1.265, 5.667], [1.901, 1.433, 6.155], [4.692, 8.739, 5.533], [7.136, 5.877, 15.185], [2.369, 4.428, 6.147], [3.575, 0.927, 16.459], [0.579, 6.617, 7.591], [0.878, 6.654, 11.98], [4.834, 5.698, 11.526], [9.398, 4.539, 7.368], [5.057, 4.369, 8.218], [8.849, 8.543, 6.213], [2.846, 0.21, 5.641], [2.013, 8.725, 11.168], [0.757, 1.27, 8.905], [10.086, 7.746, 5.492], [2.122, 8.178, 6.012], [1.847, 8.338, 15.495], [9.198, 5.976, 13.438], [7.41, 8.107, 5.58], [7.438, 3.297, 8.593], [6.124, 2.592, 10.536], [5.612, 6.641, 6.827], [5.074, 8.055, 9.831], [0.327, 5.03, 9.708], [5.364, 5.053, 6.787], [0.03, 4.159, 12.108], [3.261, 3.253, 12.454], [6.166, 9.104, 7.651], [8.04, 3.655, 7.116], [2.383, 3.676, 11.156], [7.63, 7.536, 10.093], [8.7, 8.522, 9.346], [9.86, 1.13, 8.1], [0.562, 9.37, 10.853], [4.232, 1.992, 12.294], [0.482, 2.51, 9.906], [2.357, 2.89, 5.594], [8.234, 10.068, 9.541], [8.05, 5.075, 14.145], [6.804, 4.389, 6.306], [0.816, 3.847, 10.723], [1.598, 4.3, 7.603], [6.574, 9.372, 11.653], [5.981, 8.136, 6.343], [10.197, 9.918, 12.14], [1.528, 5.65, 5.392], [3.267, 7.971, 14.844], [9.491, 1.085, 6.513], [6.08, 3.803, 9.411], [8.904, 10.156, 6.061], [3.611, 9.394, 7.839], [0.962, 7.053, 6.074], [4.458, 4.481, 12.577], [10.134, 8.322, 10.052], [5.794, 6.894, 12.067], [1.011, 0.045, 9.87], [5.808, 5.066, 10.399], [0.518, 8.946, 16.17], [6.295, 7.958, 10.937], [8.875, 8.168, 7.787], [4.966, 9.235, 8.73], [0.256, 5.11, 8.106], [3.389, 6.337, 11.127], [0.203, 5.557, 12.965], [3.306, 9.262, 6.239], [2.346, 7.332, 11.889], [5.253, 0.124, 9.503], [8.444, 2.309, 6.293], [2.569, 6.578, 26.554], [1.608, 4.966, 16.708], [2.565, 1.329, 26.557], [8.826, 2.154, 21.954], [6.067, 9.018, 26.613], [9.845, 5.893, 19.17], [4.314, 1.369, 24.603], [6.061, 10.203, 22.961], [9.568, 5.207, 25.083], [4.317, 2.622, 26.187], [0.818, 7.871, 26.184], [8.159, 4.408, 18.857], [7.816, 7.871, 26.184], [6.174, 2.387, 22.224], [0.782, 8.408, 22.77], [9.598, 10.031, 22.955], [7.816, 1.371, 24.602], [0.817, 2.621, 26.185], [9.432, 6.148, 21.375], [2.568, 9.019, 26.616], [7.25, 10.302, 20.554], [0.819, 4.093, 24.796], [0.813, 1.37, 24.601], [2.568, 3.77, 26.614], [9.566, 6.575, 26.555], [7.814, 6.621, 24.6], [0.827, 6.431, 21.659], [2.398, 0.048, 21.152], [6.065, 6.578, 26.555], [9.567, 3.767, 26.608], [9.34, 4.89, 22.931], [2.57, 10.457, 25.088], [7.895, 9.143, 22.3], [6.067, 1.329, 26.557], [6.067, 5.208, 25.084], [8.142, 2.485, 19.39], [2.6, 2.883, 18.342], [4.621, 8.494, 22.713], [0.939, 4.633, 18.444], [7.817, 9.344, 24.797], [6.067, 10.458, 25.087], [9.568, 9.015, 26.608], [6.068, 3.769, 26.611], [7.669, 3.763, 22.621], [4.315, 6.619, 24.598], [5.257, 7.393, 17.741], [7.875, 4.804, 20.811], [2.78, 4.613, 22.931], [5.95, 4.733, 23.014], [4.317, 4.092, 24.797], [4.317, 7.87, 26.185], [4.229, 7.085, 20.482], [8.079, 9.195, 18.001], [7.818, 2.622, 26.185], [5.53, 0.782, 21.237], [2.725, 5.93, 21.471], [4.317, 9.342, 24.798], [2.453, 10.0, 23.046], [4.542, 3.437, 18.992], [4.381, 3.36, 22.69], [9.569, 10.457, 25.085], [0.821, 9.344, 24.798], [2.568, 5.207, 25.084], [7.817, 4.094, 24.796], [3.726, 1.713, 21.625], [0.864, 2.293, 16.524], [2.828, 7.524, 22.66], [9.298, 7.656, 22.615], [4.72, 4.17, 15.655], [9.567, 1.325, 26.557], [0.816, 6.618, 24.6], [4.245, 4.217, 20.748], [8.615, 7.863, 20.204], [7.121, 9.823, 14.668], [3.8, 6.952, 18.721], [6.868, 0.526, 10.532], [9.581, 3.907, 17.451], [9.716, 1.504, 14.486], [9.918, 9.293, 15.04], [5.662, 1.561, 14.608], [10.351, 7.925, 17.297], [9.619, 0.52, 19.437], [10.519, 3.479, 19.908], [7.5, 0.681, 18.716], [5.597, 1.669, 19.333], [6.114, 0.192, 17.096], [9.617, 2.572, 16.018], [1.236, 5.519, 14.17], [2.194, 5.754, 19.484], [5.659, -0.019, 15.41], [7.167, 4.236, 13.098], [3.072, 7.733, 13.274], [8.476, 1.544, 16.865], [8.87, 3.905, 15.0], [8.852, 7.664, 18.414], [6.375, 7.768, 22.367], [3.884, 6.602, 15.451], [2.793, 4.735, 15.191], [4.357, 9.205, 15.049], [8.993, 10.377, 13.632], [7.723, 6.401, 17.844], [4.053, 5.204, 17.987], [4.285, 9.66, 21.07], [2.523, 3.225, 13.864], [2.648, 8.108, 18.2], [1.071, 9.112, 20.985], [9.901, 1.892, 20.568], [6.319, 4.176, 18.078], [2.602, 0.366, 19.021], [2.207, 1.139, 17.486], [7.504, 1.204, 12.474], [0.946, 1.476, 21.32], [6.095, 2.623, 12.777], [5.667, 5.625, 16.534]]}, "run_times": ["melt and quench of 2 cells with the learned potential PET-MAD, 64 runs (186 atoms): 4,592 to 6,851 s each on 4 vCPUs (AMD EPYC).", "r²SCAN relaxation, 128 runs (186 atoms): 148 to 1,033 s each on 16 vCPUs (AMD EPYC, Intel Xeon).", "HSE06 single point, 4 runs (186 atoms): 611 to 1,264 s each on 16 vCPUs (AMD EPYC, Intel Xeon)."]}